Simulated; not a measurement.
{"formula": "CaPtO3", "space_group": "Cmcm", "property": "relaxed structure and ground state", "method": {"name": "optB86b-vdW", "program": "VASP 6.6.1", "in_general": "The crystal is relaxed with density functional theory in VASP, a plane-wave PAW code, using optB86b-vdW, a nonlocal van der Waals functional, with spin. DFT starts from a learned potential's guess (PET-MAD or PET-OMat) where that lies near the starting structure, and from the starting structure too where the guess goes far. A few collinear magnetic orders are tried wherever a moment survives, and the relaxation keeps the starting symmetry unless such an order lowers it. All this is at 0 K, for perfectly ordered crystals, without zero-point energy, spin–orbit coupling or a Hubbard U. VASP gives the energies, forces and stresses, and our own optimiser moves the atoms and the cell, with the stress corrected for the finite cutoff."}, "structure": {"cell": {"a": 3.158, "b": 9.86, "c": 7.372}, "sites": [["Ca", "4c", 0, 0.2494, 0.25], ["Pt", "4a", 0, 0, 0], ["O", "4c", 0, 0.9156, 0.25], ["O", "8f", 0, 0.3707, 0.5469]], "relaxed_in": "optB86b-vdW", "starting_structure": "a measured one from the Crystallography Open Database", "before_relaxation": {"space_group": "Cmcm", "cell": {"a": 3.126, "b": 9.92, "c": 7.351}, "sites": [["Ca", "4c", 0, 0.25, 0.25], ["Pt", "4a", 0, 0, 0], ["O", "4c", 0, 0.9253, 0.25], ["O", "8f", 0, 0.377, 0.5451]]}}, "values": {"volume_Å3_per_atom": 11.48, "density_g_per_cm3": 8.19, "formation_energy_eV_per_atom": -1.785, "band_gap_eV": 1.23, "least_direct_gap_eV": 1.33, "magnetic_order": "none"}, "measured": ["Measured at an unlisted temperature: a = 3.126 Å, b = 9.920 Å and c = 7.351 Å (Ohgushi et al., Physics and Chemistry of Minerals, 2008; COD 9010961). That crystal was made under high pressure. The relaxed volume is 0.7% larger. In the measured cell, the relaxed fractional coordinates put every atom within 0.10 Å of its measured place."], "notes_on_the_results": {"notes": ["Relaxed CaPtO₃: space group Cmcm, 10 atoms in the primitive cell, 11.48 Å³ per atom, 8.19 g/cm³", "Neighbours: Ca has 8 O (2 at 2.28, 4 at 2.48 and 2 at 2.49 Å) [1 more O at 3.29 Å]. Pt has 6 O (2 at 2.02 and 4 at 2.06 Å) [PtO₆ octahedron, angles 80 to 100°]. O1 has 2 Pt at 2.02 Å (131° apart) and 2 Ca at 2.28 Å. O2 has 2 Pt at 2.06 Å (100° apart) and 3 Ca (2 at 2.48 and 1 at 2.49 Å). The shortest Ca–Pt distance is 3.07 Å, Ca–Ca 3.16 Å and Pt–Pt 3.16 Å.", "Formation energy: −1.785 eV per atom, from fcc Ca (space group Fm-3m), fcc Pt (space group Fm-3m) and O₂ molecules.", "Magnetism: no moments survive from a start with parallel spins.", "Band gap (optB86b-vdW): 1.23 eV, indirect, from a point near k = (0.45, 1, 0) to a point near k = (0.34, 1, 0.31). The least direct gap is 1.33 eV, at a point near k = (0.37, 1, 0). Here k is in the reciprocal axes of the conventional cell."]}, "run_times": {"this_calculation": ["VASP, optB86b-vdW single point, 2 runs (10 atoms): 56 s (40 k-points, spin-polarised, light settings) and 72 s (160 k-points) on 16 vCPUs (AMD EPYC).", "The learned potential PET-OMat, finite-difference Hessian to precondition DFT's relaxation (10 atoms): 7 s on 4 vCPUs (Intel Xeon).", "VASP, optB86b-vdW relaxation (10 atoms, 40 k-points, 3 steps): 99 s on 16 vCPUs (AMD EPYC).", "VASP, optB86b-vdW single point with band energies (10 atoms, 96 k-points, bands at 125 k-points): 89 s on 16 vCPUs (AMD EPYC).", "Together these used 85 vCPU-minutes."]}}